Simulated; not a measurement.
{"formula": "AgCd2AlS4", "space_group": "I-42m", "property": "point defect", "of": {"defect": "N on S's site"}, "method": {"name": "r²SCAN supercell at one k-point, searched from several starting structures in PBEsol, corrected for its size, and set against HSE06's band edges", "program": "VASP 6.6.1, with our DFT code for the band edges and the permittivity, and pydefect 0.10.1 for the correction", "known_error": "Twenty-four acceptors' levels were 0.26 eV from measured ones on average, and mostly too deep; formation energies were 0.5 eV off for Schottky and Frenkel pairs, nearly all in halides, and a like calculation of neutral oxygen vacancies was 0.8 eV off."}, "notes": ["Charges from +3 to −1 were calculated, in a supercell of 48 atoms whose images lie 10.7 Å apart. There, at one mean-value k-point, away from Γ, VASP relaxed 16 defect structures with PBEsol, and then, with r²SCAN, the best at each charge that the defect held. A relaxation stops, often at its first step in the second functional, once it is predicted to gain under 4 meV more in the first or 8 meV in the second, and that gain is counted. One that runs out of steps may have up to 50 meV left. The size correction (after Kumagai and Oba) uses a static permittivity of 8.3 to 8.6 by axis.", "N₂ is taken as no richer than at 1000 K and 1 bar, and all else is at 0 K.", "The remaining notes are on the crystal's structure and ground state.", "r²SCAN puts Cu's and Ag's filled d levels too high, so such a compound's gap is typically 0.6 to 1.1 eV too narrow, and can close."], "caution": "Some of these results are doubtful; see the notes after them.", "values": {"host_band_gap_eV": 2.47, "stable_charges": null, "transition_levels": [{"charges": "+2/+1", "above_valence_band_eV": null, "below_conduction_band_eV": null}, {"charges": "+1/0", "above_valence_band_eV": null, "below_conduction_band_eV": null}, {"charges": "0/-1", "above_valence_band_eV": 0.9, "below_conduction_band_eV": 1.57}], "formation_energy_with_fermi_level_at_valence_band_top_eV": {"+2": 3.39, "+1": null, "0": 3.43, "-1": 4.33}, "formation_energy_with_fermi_level_in_mid_gap_eV": 3.1, "growth_for_these_energies": {"favours_the_defect": "most", "chemical_potentials_from_elements_at_0_K_eV": {"N": -1.03, "S": -0.71}, "in_equilibrium_with": ["elemental Ag", "N₂ gas at 1000 K and 1 bar", "solid AgAlS₂ from the Materials Project", "solid AlN from the Materials Project"]}, "unpaired_electrons": {"+2": 1, "+1": 0, "0": 1, "-1": 0}, "capture_of_a_carrier": {"charge_before": 0, "captures": "electron", "zero_phonon_line_eV": 1.57, "relaxation_energy_eV": 0.21, "mean_phonon_energy_meV": 38, "huang_rhys_factor": 5.7, "classical_barrier_to_nonradiative_capture_eV": 2.16, "emission_peak_if_radiative_eV": 1.36, "emission_width_at_300_K_eV": 0.27}}, "structure": {"cell": {"a": 5.818, "c": 10.997}, "sites": [["Ag", "2a", 0, 0, 0], ["Cd", "4d", 0, 0.5, 0.25], ["Al", "2b", 0, 0, 0.5], ["S", "8i", 0.2271, 0.2271, 0.3843]], "relaxed_in": "r²SCAN", "starting_structure": "a calculated one, made by putting other elements into a structure from the Materials Project or the Crystallography Open Database and relaxing it with the learned potential PET-OMat"}, "ground_state": {"method": "r²SCAN", "program": "our DFT code", "energy_above_hull_meV_per_atom": 0, "magnetic_order": "none"}, "notes_on_the_results": {"notes": ["Aligned by the mean electrostatic potential, HSE06's valence-band top lies 0.52 eV below r²SCAN's, and its conduction-band bottom 0.16 eV above r²SCAN's, whose gap is 1.79 eV with the supercell's settings. Unless it is said below, a deep level stays put while those edges move, so its depth changes by that edge's shift.", "At a charge of −1, it has 1 Al at 1.80 Å, 2 Cd at 2.17 Å and 1 Ag at 2.26 Å, where S had 1 Al at 2.26 Å, 2 Cd at 2.54 Å and 1 Ag at 2.58 Å. At a charge of 0, with one unpaired electron and 56% of the atoms' spin on one N and one Ag, it has 1 Al at 1.83 Å, 2 Cd at 2.22 Å and 1 Ag at 2.25 Å, where S had 1 Al at 2.26 Å, 2 Cd at 2.54 Å and 1 Ag at 2.58 Å. At a charge of +2, with one unpaired electron and 51% of the atoms' spin on one N and one S, it has 1 S at 1.73 Å, 1 Al at 1.87 Å, 1 Cd at 2.31 Å and 1 Ag at 2.41 Å, where S had 1 Al at 2.26 Å, 2 Cd at 2.54 Å and 1 Ag at 2.58 Å (of which 1 Cd is now 4.40 Å away), and lies 1.1 Å off the site, and one S atom has moved 0.9 Å towards the defect's site.", "At a charge of 0 the defect can capture an electron from the conduction-band bottom, which frees 1.57 eV. The atoms then move, by 2.1 amu^½ Å in mass-weighted distance, and give 0.21 eV to phonons, so the emission peaks at 1.36 eV. Of that relaxation, 0.12 eV is the correction for the cell's size, mostly for the ions' polarisation beyond it. The motion and its forces are only those within the cell. By the forces that set off that motion, the phonons' mean energy is 38 meV, and so the Huang–Rhys factor is 5.7. That makes the band 0.21 eV wide at half its height in the cold, and 0.27 eV at 300 K. The two states' parabolas cross 2.2 eV up, which is the classical barrier to capture without light. Any error in HSE06's gap passes into these energies. Stiff modes rule the phonons' mean energy, so the Huang–Rhys factor is a lower bound. In our tests in GaN, this method's emission peaks were 0.15 to 0.9 eV too low.", "The closed shell at a charge of +1 came out unstable beside a stable open one, from whose structure it wasn't started. So a lower form or spin of it may have been missed, and its energy and levels aren't settled.", "These numbers aren't settled, and are only for information. The charges that came out stable are +2, 0 and −1. With the Fermi level at the valence-band top, the formation energy came out at 4.57 eV at a charge of +3 and 3.81 eV at +1. Counted from the valence-band top, the runs put the level (+2/0) at 0.02 eV.", "Its structure at a charge of +1 isn't described here, and may differ by bonds that are broken or made. Only the nearest neighbours are listed, so longer bonds may be left out. HSE06 often makes so wide a gap too narrow, by a few tenths of an eV or, in the widest, by over 2 eV, so levels may lie further from one edge or both than is given, and one just inside the true gap may be missed. The edges' error also passes into the formation energies of charged states, and of those with a shallow or localised carrier."]}, "run_times": {"this_property": ["Our DFT code, r²SCAN single point (8 atoms, 75 k-points): 7 s on 4 vCPUs (AMD EPYC).", "Our DFT code, HSE06 single point with band energies (8 atoms, 75 k-points, bands at 2 k-points): 58 s on 16 vCPUs (AMD EPYC).", "Our DFT code, r²SCAN single point with band energies (8 atoms, 5×5×5 k-mesh, bands at 4 k-points): 8 s on 4 vCPUs (AMD EPYC).", "Our DFT code, r²SCAN DFPT Γ-point phonons, permittivity and Born charges with their ground state (8 atoms, 75 k-points, further k-points of its own for the field's response): 75 s on 4 vCPUs (Intel Xeon 6975P-C).", "pydefect, finite-size charge corrections, 24 runs: 2 to 3 s each on 4 vCPUs (AMD EPYC), summing to 49 s.", "Its runs, timed or not, include those on the perfect crystal, and any on an element, but not those behind its hull of competing phases."]}}